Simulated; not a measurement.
{"material": "Nb₄N₅ on c-BN(001)", "family": "contacts to nitride semiconductors", "design": {"semiconductor": "c-BN", "face": "(001)", "contact": "Nb4N5"}, "name": "Nb₄N₅ on c-BN(001)", "semiconductor": "c-BN", "semiconductor_face": "(001)", "contact": "Nb4N5", "contact_structure": "relaxed from COD 1539323", "contact_space_group": "I4/m", "spin": "none, so any magnetic order is left out", "terminating_element": null, "segregated_element": null, "method": "Periodic cells of alternating semiconductor and contact, each with two interfaces and its own orientation of the contact, which takes the strain. The learned potential PET-MAD chose each cell's endings and arrangement. Our DFT code then relaxed all but the semiconductor's middle in r²SCAN (PAW, 480 eV). A barrier joins r²SCAN's Fermi level to the bulk's HSE06 band edges through the electrostatic potential in that middle, with spin–orbit coupling in the valence edge. It and the interface energy are means of the cell's two interfaces. The interface energy is against the bulk semiconductor and the strained contact, whose strain energy is the learned potential's, at the chemical potentials given, which are in the middle of any range that is left free, and against the pure element for any added atoms. That with no reservoir has each cell at the potentials that favour it least, of those that the two crystals allow. A relaxation has settled once its forces are under 0.12 eV/Å and the next step promises under 0.03 eV, or once they are under 0.35 eV/Å and two steps have gained under 0.03 eV.", "check_against_measurements": {"summary": "This method failed its comparison with measurements on such contacts. Against published electron barriers of 13 contacts on GaN and AlN, it was 1.16 eV off (root mean square), though studies of n-type and p-type layers differ by more than that among themselves. Within one study, the difference between two contacts was 1.00 eV off, which is worse than the 0.42 eV of predicting none. AlGaN₂, BN, most compounds and interface energies are unchecked. That comparison came before the search was made to favour stoichiometric faces, and a rerun of most of its cases was still worse than predicting none. The calculated gaps of GaN and AlN are 3.15 and 5.61 eV, against a measured 3.43 (Liu et al., MRS Proceedings) and 6.02 (Physical Review B 82, 075208, 2010). So these values are this method's, and aren't known to be a real contact's.", "properties": {}}, "notes": ["with one cell, the barrier is that of the arrangement found, and another search could give a different one", "every interface is clean and at 0 K; the search lets the outer 3 to 4 Å of each crystal mix, which for a reactive metal can take up most or all of the contact, as that may be only 11 Å thick", "the search is short and can miss the lowest arrangement, and the barriers have no image lowering or band bending", "the k-mesh is shifted to leave out the zone's centre, so states at a band's very edge aren't sampled; a negative barrier means that the Fermi level lies in the band, and its size is rough", "VASP supplied the band edges' small steps from the k-mesh to the true extrema, and the spin–orbit shift"], "electron_barrier_eV": 2.85, "hole_barrier_eV": 2.93, "hse06_band_gap_eV": 5.78, "interface_energy_J_per_m2": 3.33, "interface_energy_with_no_reservoir_J_per_m2": 3.61, "values_are": "means over the cells", "cells_without_a_result": 0, "barrier_standard_error_eV": 0.86, "barrier_standard_error_is": "from the difference between a cell's two interfaces", "chemical_potentials_against_the_elements_eV": {"B": -1.53, "N": -1.11, "Nb": -1.39}, "cells": [{"contact_face": "(211)", "contact_strains_percent": [0.5, -3.9], "area_angstrom2": 39.2, "formula": "B60N85Nb21", "electron_barrier_eV": 2.85, "hole_barrier_eV": 2.93, "interface_energy_J_per_m2": 3.33, "rough_electron_barriers_at_the_semiconductors_upper_and_lower_faces_from_the_field_in_its_middle_eV": [1.99, 3.71], "k_mesh": [6, 4, 1], "largest_force_eV_per_angstrom": 0.153, "relaxation_settled": true, "thickest_mixed_layer_angstrom": 0.0, "contact_atoms": 51, "contact_atoms_over_3.6_angstrom_from_the_semiconductors": 31, "structure_from_the_learned_potential": {"lattice_angstrom": [[-5.11, 0.0, 0.0], [-2.555, -7.665, 0.0], [1.612, -1.998, 31.152]], "species": ["N", "N", "N", "N", "N", "Nb", "Nb", "Nb", "Nb", "N", "N", "N", "N", "N", "N", "B", "B", "B", "B", "B", "B", "N", "N", "N", "N", "N", "N", "B", "B", "B", "B", "B", "B", "N", "N", "N", "N", "N", "N", "B", "B", "B", "B", "B", "B", "N", "N", "N", "N", "N", "N", "B", "B", "B", "B", "B", "B", "N", "N", "N", "N", "N", "N", "B", "B", "B", "B", "B", "B", "N", "N", "N", "N", "N", "N", "B", "B", "B", "B", "B", "B", "N", "N", "N", "N", "N", "N", "B", "B", "B", "B", "B", "B", "N", "N", "N", "N", "N", "N", "B", "B", "B", "B", "B", "B", "N", "N", "N", "N", "N", "N", "B", "B", "B", "B", "B", "B", "N", "N", "N", "N", "N", "N", "B", "B", "B", "B", "B", "B", "N", "N", "N", "N", "N", "Nb", "Nb", "Nb", "Nb", "Nb", "N", "N", "N", "N", "N", "Nb", "Nb", "Nb", "Nb", "N", "N", "N", "N", "N", "Nb", "Nb", "Nb", "Nb", "N", "N", "N", "N", "N", "Nb", "Nb", "Nb", "Nb"], "cartesian_positions_angstrom": [[-5.71, -6.701, -12.702], [-5.683, -3.626, -12.652], [-0.475, -0.615, -12.519], [-3.039, -5.19, -12.607], [-3.118, -1.97, -12.436], [-3.807, -3.701, -11.607], [-1.29, -2.226, -11.278], [-6.408, -5.155, -11.256], [-3.806, -0.219, -11.091], [-2.475, -6.432, -9.971], [-5.164, -3.804, -9.965], [-5.208, -6.422, -9.958], [-2.503, -3.798, -9.946], [-5.111, -1.277, -9.844], [-2.547, -1.244, -9.843], [-3.831, -6.407, -9.188], [-3.834, -3.844, -9.048], [-1.282, -3.808, -9.001], [-6.398, -6.404, -8.992], [-1.271, -1.221, -8.983], [-3.84, -1.33, -8.96], [-3.834, -5.126, -8.188], [-3.831, -7.633, -8.121], [-6.395, -5.099, -8.093], [-3.837, -2.594, -8.098], [-1.281, -2.548, -8.084], [-3.842, -0.015, -8.06], [-5.099, -5.113, -7.226], [-2.571, -5.113, -7.224], [-5.107, -7.658, -7.203], [-2.562, -7.648, -7.198], [-2.555, -2.57, -7.19], [-5.119, -2.556, -7.187], [-2.556, -6.377, -6.308], [-2.562, -3.844, -6.308], [-5.103, -6.382, -6.316], [-2.547, -1.285, -6.309], [-5.109, -3.838, -6.315], [-5.122, -1.271, -6.307], [-6.381, -6.381, -5.411], [-1.278, -3.842, -5.409], [-3.831, -6.379, -5.409], [-3.835, -1.276, -5.413], [-1.278, -1.278, -5.399], [-3.837, -3.836, -5.408], [-1.278, -2.561, -4.506], [-6.39, -7.662, -4.509], [-6.382, -5.111, -4.504], [-3.834, -7.659, -4.505], [-3.835, -5.108, -4.502], [-3.828, -2.557, -4.508], [-5.108, -5.109, -3.605], [-5.105, -2.555, -3.611], [-2.553, -5.11, -3.611], [-2.554, -2.555, -3.608], [-2.556, 0.001, -3.608], [-0.002, 0.0, -3.607], [-5.11, -3.832, -2.71], [-5.11, -1.278, -2.71], [-2.555, -3.832, -2.71], [-2.555, -1.278, -2.71], [-5.11, -6.387, -2.71], [-2.555, -6.387, -2.71], [-3.832, -6.387, -1.807], [-3.832, -3.832, -1.807], [-6.387, -6.387, -1.807], [-1.278, -3.832, -1.807], [-1.278, -1.278, -1.807], [-3.832, -1.278, -1.807], [-3.832, -5.11, -0.903], [-3.832, -2.555, -0.903], [-6.387, -5.11, -0.903], [-1.278, -2.555, -0.903], [-1.278, 0.0, -0.903], [-3.832, 0.0, -0.903], [0.0, 0.0, 0.0], [-2.555, -5.11, 0.0], [-2.555, 0.0, 0.0], [-5.11, -5.11, 0.0], [-5.11, -2.555, 0.0], [-2.555, -2.555, 0.0], [-2.555, -6.387, 0.903], [-2.555, -3.832, 0.903], [-5.11, -6.387, 0.903], [-5.11, -3.832, 0.903], [-5.11, -1.278, 0.903], [-2.555, -1.278, 0.903], [-3.832, -1.278, 1.807], [-6.387, -6.387, 1.807], [-1.278, -1.278, 1.807], [-3.832, -6.387, 1.807], [-3.832, -3.832, 1.807], [-1.278, -3.832, 1.807], [-3.832, 0.0, 2.71], [-6.387, -5.11, 2.71], [-1.278, 0.0, 2.71], [-3.832, -5.11, 2.71], [-3.832, -2.555, 2.71], [-1.278, -2.555, 2.71], [-2.556, -2.549, 3.599], [-2.555, -0.008, 3.607], [-5.107, -2.545, 3.602], [0.002, 0.0, 3.602], [-2.554, -5.109, 3.592], [-5.11, -5.109, 3.598], [-5.119, -6.395, 4.503], [-5.112, -3.82, 4.494], [-2.559, -3.832, 4.502], [-2.553, -6.387, 4.51], [-2.552, -1.286, 4.534], [-5.109, -1.27, 4.537], [-1.272, -3.812, 5.368], [-3.843, -6.39, 5.38], [-3.844, -3.818, 5.371], [-6.384, -6.378, 5.388], [-1.281, -1.291, 5.432], [-3.82, -1.282, 5.43], [-3.862, -5.12, 6.269], [-6.39, -5.094, 6.279], [-1.272, -2.594, 6.348], [-3.829, -2.584, 6.346], [-6.379, -7.645, 6.349], [-3.835, -7.662, 6.351], [-5.123, -4.842, 7.04], [-5.104, -7.582, 7.149], [-2.576, -5.045, 7.158], [-2.552, -2.871, 7.202], [-5.099, -2.53, 7.267], [-7.658, -7.62, 7.294], [-5.059, -3.959, 8.164], [-2.514, -6.199, 8.127], [-5.051, -1.236, 8.181], [-5.072, -7.319, 8.514], [-2.497, -2.49, 8.589], [-3.178, -4.335, 9.35], [-6.041, -5.795, 9.653], [-5.902, -2.597, 9.736], [-3.478, -1.112, 9.766], [-3.344, -7.307, 9.759], [-4.198, -5.662, 10.795], [-1.691, -1.094, 10.996], [-6.634, -7.236, 11.036], [-1.65, -4.152, 10.927], [-4.143, -2.81, 10.914], [-2.492, -5.757, 12.093], [-5.0, -4.259, 12.268], [-2.53, -2.536, 12.272], [-4.998, -1.1, 12.189], [-5.828, -2.67, 13.446], [-5.9, -5.727, 13.461], [-3.316, -1.108, 13.502], [-3.264, -4.214, 13.47], [-3.261, -7.229, 13.513], [-1.609, -1.161, 14.708], [-6.576, -7.302, 14.738], [-4.221, -5.612, 14.781], [-1.52, -4.12, 14.821], [-2.392, -5.703, 15.95], [-5.007, -1.08, 15.996], [-4.944, -4.144, 16.042], [-4.891, -7.234, 16.025], [-2.402, -2.581, 16.065], [-3.232, -4.138, 17.247], [-5.679, -2.658, 17.279], [-3.341, -1.034, 17.293], [-3.177, -7.144, 17.315]]}, "structure_relaxed_in_r2scan": {"lattice_angstrom": [[-5.11, 0.0, 0.0], [-2.555, -7.665, 0.0], [1.533, -2.065, 31.185]], "species": ["N", "N", "N", "N", "N", "Nb", "Nb", "Nb", "Nb", "N", "N", "N", "N", "N", "N", "B", "B", "B", "B", "B", "B", "N", "N", "N", "N", "N", "N", "B", "B", "B", "B", "B", "B", "N", "N", "N", "N", "N", "N", "B", "B", "B", "B", "B", "B", "N", "N", "N", "N", "N", "N", "B", "B", "B", "B", "B", "B", "N", "N", "N", "N", "N", "N", "B", "B", "B", "B", "B", "B", "N", "N", "N", "N", "N", "N", "B", "B", "B", "B", "B", "B", "N", "N", "N", "N", "N", "N", "B", "B", "B", "B", "B", "B", "N", "N", "N", "N", "N", "N", "B", "B", "B", "B", "B", "B", "N", "N", "N", "N", "N", "N", "B", "B", "B", "B", "B", "B", "N", "N", "N", "N", "N", "N", "B", "B", "B", "B", "B", "B", "N", "N", "N", "N", "N", "Nb", "Nb", "Nb", "Nb", "Nb", "N", "N", "N", "N", "N", "Nb", "Nb", "Nb", "Nb", "N", "N", "N", "N", "N", "Nb", "Nb", "Nb", "Nb", "N", "N", "N", "N", "N", "Nb", "Nb", "Nb", "Nb"], "cartesian_positions_angstrom": [[-5.686, -6.67, -12.689], [-5.711, -3.552, -12.644], [-0.454, -0.587, -12.522], [-3.049, -5.159, -12.604], [-3.107, -1.964, -12.5], [-3.804, -3.636, -11.607], [-1.267, -2.127, -11.33], [-6.406, -5.138, -11.241], [-3.845, -0.188, -11.095], [-2.475, -6.423, -9.994], [-5.145, -3.814, -9.98], [-5.209, -6.405, -9.98], [-2.507, -3.81, -9.954], [-5.108, -1.287, -9.86], [-2.551, -1.256, -9.888], [-3.838, -6.397, -9.189], [-3.827, -3.849, -9.054], [-1.28, -3.8, -9.027], [-6.397, -6.395, -9.012], [-1.278, -1.214, -8.999], [-3.839, -1.338, -8.975], [-3.832, -5.119, -8.182], [-3.832, -7.63, -8.137], [-6.387, -5.099, -8.112], [-3.829, -2.589, -8.109], [-1.28, -2.54, -8.101], [-3.834, -0.016, -8.083], [-5.107, -5.118, -7.243], [-2.557, -5.116, -7.244], [-5.107, -7.653, -7.224], [-2.559, -7.652, -7.223], [-2.551, -2.564, -7.21], [-5.115, -2.56, -7.213], [-2.558, -6.382, -6.316], [-2.557, -3.842, -6.32], [-5.106, -6.383, -6.315], [-2.549, -1.276, -6.316], [-5.104, -3.84, -6.322], [-5.111, -1.276, -6.316], [-6.387, -6.382, -5.42], [-1.276, -3.839, -5.425], [-3.831, -6.383, -5.419], [-3.83, -1.278, -5.422], [-1.275, -1.282, -5.419], [-3.83, -3.835, -5.423], [-1.277, -2.561, -4.512], [-6.385, -7.666, -4.516], [-6.385, -5.107, -4.512], [-3.83, -7.666, -4.515], [-3.83, -5.107, -4.51], [-3.832, -2.558, -4.513], [-5.108, -5.11, -3.616], [-5.109, -2.556, -3.617], [-2.553, -5.11, -3.616], [-2.555, -2.556, -3.617], [-2.552, 0.001, -3.618], [0.002, 0.001, -3.618], [-5.11, -3.832, -2.71], [-5.11, -1.278, -2.71], [-2.555, -3.832, -2.71], [-2.555, -1.278, -2.71], [-5.11, -6.387, -2.71], [-2.555, -6.387, -2.71], [-3.832, -6.387, -1.807], [-3.832, -3.832, -1.807], [-6.387, -6.387, -1.807], [-1.278, -3.832, -1.807], [-1.278, -1.278, -1.807], [-3.832, -1.278, -1.807], [-3.832, -5.11, -0.903], [-3.832, -2.555, -0.903], [-6.387, -5.11, -0.903], [-1.278, -2.555, -0.903], [-1.278, 0.0, -0.903], [-3.832, 0.0, -0.903], [0.0, 0.0, 0.0], [-2.555, -5.11, 0.0], [-2.555, 0.0, 0.0], [-5.11, -5.11, 0.0], [-5.11, -2.555, 0.0], [-2.555, -2.555, 0.0], [-2.555, -6.387, 0.903], [-2.555, -3.832, 0.903], [-5.11, -6.387, 0.903], [-5.11, -3.832, 0.903], [-5.11, -1.278, 0.903], [-2.555, -1.278, 0.903], [-3.832, -1.278, 1.807], [-6.387, -6.387, 1.807], [-1.278, -1.278, 1.807], [-3.832, -6.387, 1.807], [-3.832, -3.832, 1.807], [-1.278, -3.832, 1.807], [-3.832, 0.0, 2.71], [-6.387, -5.11, 2.71], [-1.278, 0.0, 2.71], [-3.832, -5.11, 2.71], [-3.832, -2.555, 2.71], [-1.278, -2.555, 2.71], [-2.555, -2.554, 3.608], [-2.556, -0.008, 3.608], [-5.109, -2.547, 3.605], [0.0, -0.003, 3.616], [-2.555, -5.11, 3.605], [-5.11, -5.111, 3.597], [-5.115, -6.395, 4.5], [-5.109, -3.824, 4.488], [-2.556, -3.829, 4.511], [-2.557, -6.389, 4.518], [-2.553, -1.283, 4.533], [-5.107, -1.28, 4.542], [-1.264, -3.813, 5.382], [-3.845, -6.391, 5.395], [-3.845, -3.814, 5.385], [-6.383, -6.383, 5.402], [-1.284, -1.289, 5.449], [-3.819, -1.287, 5.448], [-3.858, -5.121, 6.272], [-6.379, -5.096, 6.283], [-1.27, -2.591, 6.352], [-3.822, -2.582, 6.35], [-6.38, -7.644, 6.35], [-3.836, -7.656, 6.348], [-5.116, -4.863, 7.058], [-5.109, -7.563, 7.158], [-2.57, -5.047, 7.172], [-2.55, -2.873, 7.236], [-5.089, -2.519, 7.27], [-7.664, -7.608, 7.31], [-5.051, -3.957, 8.155], [-2.521, -6.197, 8.134], [-5.057, -1.238, 8.169], [-5.083, -7.286, 8.514], [-2.524, -2.481, 8.609], [-3.189, -4.314, 9.384], [-6.054, -5.697, 9.653], [-5.882, -2.586, 9.737], [-3.515, -1.071, 9.782], [-3.367, -7.397, 9.769], [-4.214, -5.609, 10.843], [-1.684, -1.106, 11.061], [-6.621, -7.202, 11.025], [-1.695, -4.134, 11.003], [-4.216, -2.756, 10.97], [-2.53, -5.825, 12.105], [-5.061, -4.232, 12.378], [-2.565, -2.505, 12.243], [-4.976, -0.992, 12.291], [-5.861, -2.64, 13.456], [-5.963, -5.73, 13.473], [-3.338, -1.09, 13.554], [-3.287, -4.228, 13.471], [-3.352, -7.201, 13.559], [-1.645, -1.181, 14.735], [-6.631, -7.232, 14.739], [-4.276, -5.591, 14.816], [-1.578, -4.125, 14.848], [-2.463, -5.721, 16.001], [-5.064, -1.043, 16.03], [-5.003, -4.123, 16.067], [-4.972, -7.256, 16.062], [-2.47, -2.571, 16.074], [-3.276, -4.17, 17.227], [-5.778, -2.677, 17.318], [-3.433, -1.028, 17.345], [-3.311, -7.174, 17.425]]}}], "notes_on_the_results": {"notes": ["the search could add or remove atoms at the chemical potentials given, as if from a reservoir, and the interface energy includes what that gained; had the two crystals been their only source, with pure elements left over, the same cells would give 3.61 J/m², or less if those elements reacted in turn"]}, "run_times": ["structure search with the learned potential PET-MAD, 2 runs (139 to 166 atoms): 974 to 1,056 s each on 16 vCPUs (AMD EPYC).", "r²SCAN relaxation in our DFT code (166 atoms): 412 s on 16 vCPUs (AMD EPYC).", "r²SCAN single point in our DFT code (166 atoms): 372 s on 16 vCPUs (AMD EPYC)."]}